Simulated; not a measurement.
{"formula": "K2Te2", "space_group": "P6_3/mmc", "property": "band gap under pressure", "method": {"name": "r²SCAN+rVV10, from cells of slightly less and more volume with the shape and atoms relaxed, at 0 K", "program": "dft", "known_error": "In our tests of r²SCAN on nine mostly stiff crystals without moments, the gap's dE/d ln V was on average 1.0 eV from the measured one and its dE/dP 7 meV per GPa, though a soft crystal's error per GPa can be many times that."}, "notes": ["The slopes leave out spin–orbit coupling, which can change them.", "The remaining notes are on the crystal's structure and ground state.", "A real form can lie above another if it is made at high pressure or temperature. DFT can also misrank two forms, as r²SCAN puts rutile above anatase, and hcp Co above bcc.", "Without spin–orbit coupling, a narrow gap in r²SCAN+rVV10 of a compound of Sb, Te, Hg or Tl can be too wide as well as too narrow.", "With spin–orbit coupling a gap in r²SCAN+rVV10 is usually too narrow, so it needn't be nearer the real one than the gap without."], "caution": "Some of these results are doubtful; see the notes after them.", "structure": {"cell": {"a": 5.557, "c": 12.147}, "sites": [["K", "2a", 0, 0, 0], ["K", "2c", "1/3", "2/3", 0.25], ["Te", "4f", "1/3", "2/3", 0.6342]], "relaxed_in": "r²SCAN+rVV10", "starting_structure": "a calculated one from the Materials Project"}, "values": {"gap_slope_with_pressure_meV_per_GPa": -2.1, "gap_slope_with_log_volume_eV": 0.03, "least_direct_gap_slope_with_log_volume_eV": 0.03, "hydrostatic_bulk_modulus_GPa": 14.6}, "ground_state": {"method": "r²SCAN+rVV10", "program": "dft", "energy_above_hull_meV_per_atom": 17, "band_gap_eV": 0.94, "band_gap_with_spin_orbit_eV": 0.7, "magnetic_order": "none"}, "notes_on_the_results": {"notes": ["With 2% less and more volume (steps of 0.02 in ln V), and the shape and atoms relaxed, the pressure changes by +0.31 and −0.28 GPa, which is a bulk modulus of 14.6 GPa. Each 1% of volume changes a by 0.24% and c by 0.51%.", "The r²SCAN+rVV10 gap changes by −1 meV when squeezed and by +1 meV when stretched, so dE/d ln V is 0.03 eV and dE/dP is −2.1 meV per GPa.", "The gap stays direct, so the least direct gap has nearly the same slope.", "A slope of under 1 eV in the volume is within the method's error, so even its sign is unsure.", "The remaining notes are on the crystal's structure and ground state.", "The crystal lies 17 meV per atom above another structure of this formula, one built by analogy with a form of RbTe, in space group Pbam."]}, "run_times": {"this_property": ["r²SCAN+rVV10 relaxation in a fixed cell, 5 runs (8 atoms, 147 k-points): from 5 s (1 step) to 10 s (3 steps) on 16 vCPUs (AMD EPYC), summing to 36 s.", "r²SCAN+rVV10 single point with band energies, 3 runs (8 atoms, 108 k-points, bands at 34 k-points): 15 to 17 s each on 4 vCPUs (AMD EPYC), summing to 47 s.", "Together these used 13 vCPU-minutes."]}}